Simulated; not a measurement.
{"material": "amorphous Ta₂O₅ on monolayer MoTe₂", "family": "amorphous insulators on monolayer channels", "design": {"channel": "MoTe2", "host": "Ta", "guest": null, "share": 0.1, "nitrogen": 0}, "what": "one periodic stack of amorphous Ta₂O₅ and monolayer MoTe₂, with two interfaces", "formula": "Mo12Ta38H8O99Te24", "method": "A stack is periodic, with one perfect trigonal prismatic sheet of 12 formula units between the two faces of a film of the insulator. The film was melted and quenched alone by the learned potential PET-MAD, with every mass set to 25 u, and four hydrogens on each face, which extra anions balance (two H₂O in an oxide). Restraints kept it within 21 Å, the anions apart, and each hydrogen on an anion near its face. That potential, with D3's dispersion, laid the sheet on the film and set the stack's height. Then r²SCAN+rVV10 relaxed its atoms for up to about eight steps at Γ, and r²SCAN at one other k-point lined up the sheet and the film's middle by the potentials at their atoms. The insulator's edges are medians over 6 cells of the glass alone, which PET-MAD quenched and r²SCAN relaxed. They are from PBE0 with 1/ε∞ of exact exchange, in one snapshot of PET-MAD's zero-point and 300 K vibrations. The sheet is cut from the 2H crystal, as r²SCAN+rVV10 relaxes that. Its edges are the free sheet's in HSE06, each moved as spin–orbit coupling moves r²SCAN's. The code is our DFT code, but for the crystal, the spin–orbit shifts and the glass's ε∞, which are VASP's.", "check_against_measurements": {"summary": "This method failed its check, against 20 barriers for holes by photoemission on MoS₂ and WS₂ of one or more layers. A change of insulator was 1.31 eV off (root mean square), where 0.5 was allowed and predicting no change gives 1.28. The values were 1.0 eV off, and the worst, one each of TiO₂ and ZnO, 2.5 eV. Three changes of channel on silica were 0.95 eV off, against 0.57. Six conduction edges by internal photoemission were from 0.4 eV too low to 1.4 eV too high. These figures are from before hydrogen was tethered to the anions in the melt. The channel's gap, which the barrier for electrons subtracts, is unchecked, as are the density, the permittivity and the bonds.", "properties": {}}, "caveats": ["The barriers rest on the dipoles of the film's faces, which the potential and the assumed amount of hydrogen set, and the standard errors leave that out. The potential feels no long-range field, and nothing keeps a film unpolarised. So a stack's barriers are for the film's middle, between faces whose own can differ by 2 eV. An insulator that is grown on a sheet may meet it quite differently, and its screening of the sheet's gap isn't included.", "A stack has a gap if r²SCAN gives it over 0.3 eV at its one k-point. The others are averaged in, and the mean is unsound if they are the majority.", "By our own rule, a cell is partly crystallised if its cations' strongest Bragg peak is over half a perfect crystal's. Glassy ones have 0.15 to 0.4 of it, and some lie between.", "The hybrid's gaps of these glasses can miss those of real films by about 2 eV either way. Silica's is 9.9 eV against a measured 8.9 (Afanas'ev and Stesmans, 2000).", "The quick quench leaves defects in some films, such as molecules of water, or silicon with under four anions."], "this_stack": {"electron_barrier_ev": 0.132, "hole_barrier_ev": 4.174, "r2scan_gap_at_one_k_point_ev": 0.811}, "mean_of_all_stacks": {"electron_barrier_ev": 0.472, "hole_barrier_ev": 3.834, "percent_with_a_gap": 100.0}, "partly_crystallised": false, "strongest_bragg_peak_of_the_cations": 0.224, "closest_pair_across_without_hydrogen": {"atoms": "Te–O", "angstrom": 3.07}, "hydrogens_on_no_anion": 0, "quench_ps": 14.1, "structure_from_learned_potential": {"lattice_angstrom": [[12.271, 0.0, 0.0], [-6.135, 10.627, 0.0], [0.0, 0.0, 25.388]], "sites_fractional": [["Mo", 0.2009, 0.6923, 0.0753], ["Te", 0.8659, 0.3549, 0.0062], ["Te", 0.8689, 0.3597, 0.1477], ["Mo", 0.3666, 0.0229, 0.0768], ["Te", 0.0327, 0.6901, 0.0046], ["Te", 0.034, 0.6902, 0.1463], ["Mo", 0.1998, 0.1913, 0.0762], ["Te", 0.8665, 0.8587, 0.0064], ["Te", 0.8674, 0.856, 0.1479], ["Mo", 0.369, 0.5254, 0.0751], ["Te", 0.0322, 0.19, 0.0057], ["Te", 0.0366, 0.1943, 0.1484], ["Mo", 0.533, 0.857, 0.0773], ["Te", 0.1997, 0.5238, 0.005], ["Te", 0.204, 0.527, 0.1451], ["Mo", 0.5342, 0.3573, 0.0762], ["Te", 0.2004, 0.0237, 0.0058], ["Te", 0.1993, 0.024, 0.1467], ["Mo", 0.6998, 0.6906, 0.0766], ["Te", 0.3675, 0.3567, 0.0051], ["Te", 0.3673, 0.3583, 0.1462], ["Mo", 0.87, 0.0259, 0.0787], ["Te", 0.5355, 0.6935, 0.0051], ["Te", 0.5327, 0.6896, 0.1473], ["Mo", 0.7013, 0.1921, 0.0786], ["Te", 0.3692, 0.8585, 0.0052], ["Te", 0.365, 0.8563, 0.148], ["Mo", 0.867, 0.5237, 0.0759], ["Te", 0.5351, 0.1896, 0.0064], ["Te", 0.5317, 0.1902, 0.1479], ["Mo", 0.0333, 0.8569, 0.0761], ["Te", 0.7006, 0.5241, 0.005], ["Te", 0.7004, 0.5235, 0.1468], ["Mo", 0.0338, 0.3575, 0.0766], ["Te", 0.7042, 0.0269, 0.0094], ["Te", 0.7001, 0.0235, 0.1487], ["O", 0.2293, 0.6219, 0.6585], ["O", 0.0015, 0.6887, 0.3971], ["Ta", 0.7348, 0.0919, 0.6504], ["Ta", 0.8393, 0.6678, 0.7838], ["O", 0.0728, 0.1656, 0.6186], ["O", 0.0795, 0.3589, 0.7635], ["O", 0.1101, 0.0994, 0.4809], ["O", 0.7368, 0.1473, 0.3944], ["O", 0.4441, 0.8463, 0.6532], ["Ta", 0.6892, 0.8354, 0.3676], ["O", 0.0925, 0.0436, 0.7551], ["O", 0.3527, 0.2269, 0.5204], ["O", 0.8345, 0.6662, 0.4918], ["O", 0.9009, 0.473, 0.889], ["Ta", 0.5144, 0.7034, 0.4929], ["O", 0.0226, 0.7175, 0.7829], ["O", 0.9806, 0.4791, 0.3404], ["Ta", 0.6044, 0.3617, 0.4057], ["O", 0.2642, 0.9768, 0.2676], ["O", 0.1362, 0.7784, 0.6783], ["O", 0.403, 0.6486, 0.4318], ["O", 0.8608, 0.3177, 0.7978], ["O", 0.5491, 0.4564, 0.6954], ["O", 0.205, 0.7565, 0.5768], ["O", 0.8538, 0.645, 0.8557], ["Ta", 0.0844, 0.5668, 0.5449], ["O", 0.8145, 0.1348, 0.8695], ["O", 0.8613, 0.6634, 0.7042], ["O", 0.1639, 0.9732, 0.5534], ["Ta", 0.9399, 0.0083, 0.4732], ["O", 0.7676, 0.4177, 0.6666], ["Ta", 0.2707, 0.2748, 0.3851], ["Ta", 0.168, 0.492, 0.7139], ["O", 0.1979, 0.8771, 0.3619], ["O", 0.3071, 0.6219, 0.2901], ["O", 0.6528, 0.7982, 0.4416], ["O", 0.9471, 0.8734, 0.4395], ["O", 0.3059, 0.4374, 0.3547], ["O", 0.7935, 0.7594, 0.3614], ["O", 0.3823, 0.2161, 0.6778], ["O", 0.5789, 0.2008, 0.4355], ["O", 0.0389, 0.3559, 0.8796], ["Ta", 0.4367, 0.0877, 0.7878], ["O", 0.7807, 0.9551, 0.31], ["Ta", 0.9292, 0.0976, 0.3368], ["O", 0.4404, 0.5316, 0.5134], ["Ta", 0.5705, 0.4242, 0.7665], ["Ta", 0.2985, 0.0365, 0.3382], ["Ta", 0.8644, 0.7028, 0.4149], ["O", 0.89, 0.0906, 0.7796], ["O", 0.2292, 0.5612, 0.5594], ["O", 0.73, 0.5925, 0.5995], ["Ta", 0.7661, 0.1809, 0.4714], ["O", 0.4603, 0.0695, 0.351], ["O", 0.5866, 0.91, 0.9134], ["O", 0.5797, 0.3814, 0.4808], ["Ta", 0.8504, 0.5823, 0.6407], ["O", 0.5288, 0.045, 0.8337], ["Ta", 0.34, 0.7122, 0.6046], ["O", 0.861, 0.1715, 0.5981], ["O", 0.8886, 0.9159, 0.5361], ["O", 0.1111, 0.6351, 0.4767], ["O", 0.6487, 0.5821, 0.7959], ["Ta", 0.6522, 0.0011, 0.8566], ["Ta", 0.2172, 0.1937, 0.7848], ["O", 0.2684, 0.1775, 0.313], ["O", 0.4936, 0.0968, 0.719], ["Ta", 0.8419, 0.384, 0.731], ["O", 0.3264, 0.9855, 0.6236], ["O", 0.6154, 0.0181, 0.4725], ["O", 0.908, 0.2345, 0.32], ["Ta", 0.5379, 0.2296, 0.5166], ["O", 0.6646, 0.8915, 0.8095], ["O", 0.3885, 0.3528, 0.7722], ["O", 0.6926, 0.9264, 0.6142], ["O", 0.707, 0.3403, 0.3507], ["Ta", 0.0323, 0.2887, 0.5908], ["O", 0.0256, 0.0744, 0.2816], ["Ta", 0.3688, 0.6096, 0.3585], ["O", 0.6541, 0.7252, 0.5388], ["O", 0.4447, 0.7745, 0.5347], ["O", 0.6659, 0.9734, 0.7099], ["O", 0.2186, 0.6374, 0.7612], ["O", 0.0657, 0.4487, 0.2486], ["Ta", 0.8078, 0.7362, 0.5504], ["O", 0.698, 0.2387, 0.5253], ["Ta", 0.3234, 0.3635, 0.5287], ["O", 0.858, 0.004, 0.402], ["Ta", 0.5287, 0.0057, 0.4078], ["O", 0.9717, 0.5691, 0.5971], ["O", 0.9896, 0.3909, 0.5426], ["O", 0.4656, 0.6627, 0.6225], ["O", 0.9577, 0.7704, 0.5983], ["Ta", 0.7808, 0.9212, 0.7521], ["O", 0.8101, 0.2314, 0.698], ["O", 0.3063, 0.1189, 0.8143], ["Ta", 0.5796, 0.8092, 0.6603], ["O", 0.0919, 0.1912, 0.3731], ["O", 0.5752, 0.9101, 0.3685], ["O", 0.6607, 0.7656, 0.7123], ["Ta", 0.848, 0.3268, 0.3656], ["O", 0.2735, 0.1123, 0.409], ["O", 0.5466, 0.2676, 0.7943], ["Ta", 0.4586, 0.1289, 0.6472], ["O", 0.4593, 0.336, 0.3748], ["O", 0.2958, 0.9111, 0.7732], ["O", 0.3683, 0.8706, 0.4251], ["O", 0.2005, 0.2443, 0.7091], ["O", 0.8732, 0.3517, 0.4384], ["O", 0.8839, 0.1328, 0.4896], ["O", 0.0804, 0.3819, 0.6513], ["Ta", 0.3715, 0.3713, 0.6786], ["Ta", 0.1685, 0.7575, 0.7475], ["Ta", 0.1343, 0.5857, 0.2983], ["O", 0.8882, 0.9928, 0.6875], ["O", 0.1159, 0.9732, 0.6562], ["O", 0.0002, 0.5082, 0.716], ["Ta", 0.1834, 0.7583, 0.4194], ["O", 0.7579, 0.4659, 0.7667], ["O", 0.1205, 0.2211, 0.8317], ["O", 0.3575, 0.3805, 0.6064], ["O", 0.1576, 0.3161, 0.5378], ["O", 0.2186, 0.6461, 0.3731], ["Ta", 0.0633, 0.0766, 0.681], ["Ta", 0.9627, 0.2456, 0.8187], ["O", 0.289, 0.3388, 0.451], ["O", 0.5418, 0.6882, 0.3408], ["O", 0.8517, 0.8268, 0.7816], ["O", 0.7239, 0.5349, 0.4047], ["Ta", 0.1414, 0.8612, 0.6096], ["O", 0.4045, 0.0631, 0.5011], ["O", 0.5223, 0.2469, 0.5896], ["O", 0.1749, 0.8805, 0.4639], ["O", 0.1316, 0.7126, 0.2676], ["O", 0.3186, 0.4854, 0.7055], ["Ta", 0.2402, 0.0444, 0.4884], ["O", 0.6034, 0.1069, 0.6277], ["H", 0.9791, 0.0115, 0.2551], ["H", 0.0118, 0.3645, 0.2618], ["H", 0.1913, 0.1468, 0.2919], ["H", 0.2174, 0.8848, 0.2627], ["H", 0.8907, 0.5981, 0.8725], ["H", 0.1204, 0.3709, 0.8905], ["H", 0.8517, 0.4175, 0.8606], ["H", 0.9697, 0.4551, 0.8917]]}, "structure_after_r2scan": {"lattice_angstrom": [[12.271, 0.0, 0.0], [-6.135, 10.627, 0.0], [0.0, 0.0, 25.388]], "sites_fractional": [["Mo", 0.2225, 0.7479, 0.0807], ["Te", 0.8882, 0.4096, 0.0119], ["Te", 0.8889, 0.4127, 0.1535], ["Mo", 0.391, 0.0776, 0.0817], ["Te", 0.0547, 0.744, 0.0095], ["Te", 0.0556, 0.7457, 0.1518], ["Mo", 0.2228, 0.2468, 0.0814], ["Te", 0.8873, 0.9112, 0.0105], ["Te", 0.8898, 0.9106, 0.1527], ["Mo", 0.3919, 0.5777, 0.0817], ["Te", 0.0554, 0.2448, 0.011], ["Te", 0.0568, 0.245, 0.153], ["Mo", 0.5548, 0.9087, 0.0818], ["Te", 0.2221, 0.5771, 0.0117], ["Te", 0.2242, 0.581, 0.1507], ["Mo", 0.5533, 0.4084, 0.082], ["Te", 0.2232, 0.0783, 0.0111], ["Te", 0.2216, 0.0779, 0.1512], ["Mo", 0.7216, 0.7454, 0.0821], ["Te", 0.3896, 0.411, 0.0103], ["Te", 0.3886, 0.4109, 0.1532], ["Mo", 0.8915, 0.0784, 0.0824], ["Te", 0.556, 0.7435, 0.0107], ["Te", 0.5553, 0.7437, 0.1535], ["Mo", 0.7218, 0.2466, 0.0832], ["Te", 0.391, 0.9119, 0.0101], ["Te", 0.3892, 0.9105, 0.1525], ["Mo", 0.8904, 0.5781, 0.0815], ["Te", 0.5567, 0.2442, 0.0108], ["Te", 0.5538, 0.2435, 0.1538], ["Mo", 0.0538, 0.9097, 0.0807], ["Te", 0.7214, 0.577, 0.0115], ["Te", 0.7219, 0.5768, 0.152], ["Mo", 0.0538, 0.4094, 0.0825], ["Te", 0.7241, 0.0804, 0.0132], ["Te", 0.7224, 0.0774, 0.1529], ["O", 0.2233, 0.6115, 0.6563], ["O", 0.9959, 0.6713, 0.3958], ["Ta", 0.7337, 0.0799, 0.6509], ["Ta", 0.8355, 0.6614, 0.782], ["O", 0.0748, 0.1595, 0.6179], ["O", 0.0733, 0.3491, 0.7604], ["O", 0.1018, 0.0821, 0.4794], ["O", 0.7278, 0.1273, 0.3921], ["O", 0.4371, 0.8353, 0.6524], ["Ta", 0.684, 0.8179, 0.3664], ["O", 0.0894, 0.0344, 0.7533], ["O", 0.3463, 0.2098, 0.5198], ["O", 0.8257, 0.6473, 0.4903], ["O", 0.8896, 0.469, 0.8855], ["Ta", 0.5082, 0.6882, 0.4919], ["O", 0.0181, 0.708, 0.7804], ["O", 0.9747, 0.4605, 0.34], ["Ta", 0.5976, 0.3432, 0.4027], ["O", 0.26, 0.9509, 0.2661], ["O", 0.1337, 0.7691, 0.6772], ["O", 0.3975, 0.6324, 0.4313], ["O", 0.8578, 0.3106, 0.7967], ["O", 0.544, 0.4466, 0.6931], ["O", 0.1975, 0.7435, 0.5756], ["O", 0.8512, 0.6439, 0.8534], ["Ta", 0.0787, 0.5516, 0.5438], ["O", 0.8182, 0.1345, 0.869], ["O", 0.8581, 0.6539, 0.7018], ["O", 0.1591, 0.9602, 0.5517], ["Ta", 0.9319, 0.9904, 0.4716], ["O", 0.7563, 0.4037, 0.6666], ["Ta", 0.2632, 0.2556, 0.3829], ["Ta", 0.1608, 0.4804, 0.7116], ["O", 0.1911, 0.8614, 0.3614], ["O", 0.3077, 0.6128, 0.2913], ["O", 0.648, 0.7827, 0.4409], ["O", 0.9392, 0.854, 0.4387], ["O", 0.2975, 0.4175, 0.3529], ["O", 0.7873, 0.7408, 0.3603], ["O", 0.3771, 0.2039, 0.676], ["O", 0.5753, 0.1846, 0.4343], ["O", 0.0439, 0.361, 0.8754], ["Ta", 0.4339, 0.079, 0.7869], ["O", 0.7731, 0.9358, 0.3087], ["Ta", 0.923, 0.0783, 0.3339], ["O", 0.4344, 0.5155, 0.5122], ["Ta", 0.566, 0.418, 0.7645], ["Ta", 0.2923, 0.0171, 0.3344], ["Ta", 0.8582, 0.6844, 0.4133], ["O", 0.8887, 0.0831, 0.7802], ["O", 0.2233, 0.5471, 0.5591], ["O", 0.7249, 0.5766, 0.5984], ["Ta", 0.7579, 0.1636, 0.4696], ["O", 0.4546, 0.053, 0.3498], ["O", 0.594, 0.9177, 0.9162], ["O", 0.5697, 0.3627, 0.478], ["Ta", 0.8458, 0.5677, 0.6399], ["O", 0.5281, 0.0422, 0.8335], ["Ta", 0.3345, 0.7027, 0.6032], ["O", 0.8576, 0.1575, 0.5968], ["O", 0.8826, 0.8982, 0.5346], ["O", 0.1076, 0.6213, 0.4758], ["O", 0.6451, 0.5778, 0.7923], ["Ta", 0.6532, 0.001, 0.8584], ["Ta", 0.2133, 0.185, 0.7839], ["O", 0.2579, 0.1555, 0.3116], ["O", 0.4911, 0.0867, 0.7179], ["Ta", 0.8348, 0.3736, 0.7305], ["O", 0.3195, 0.9747, 0.6236], ["O", 0.6071, 0.9998, 0.4704], ["O", 0.9026, 0.216, 0.3183], ["Ta", 0.5305, 0.2133, 0.5146], ["O", 0.6647, 0.8875, 0.8113], ["O", 0.3843, 0.3446, 0.7704], ["O", 0.6858, 0.9118, 0.614], ["O", 0.6987, 0.3206, 0.3479], ["Ta", 0.0277, 0.2765, 0.5886], ["O", 0.021, 0.0567, 0.28], ["Ta", 0.3644, 0.5909, 0.3576], ["O", 0.6465, 0.7084, 0.5381], ["O", 0.4384, 0.7603, 0.5332], ["O", 0.6573, 0.9623, 0.7103], ["O", 0.2123, 0.6262, 0.7582], ["O", 0.0703, 0.4276, 0.2505], ["Ta", 0.8002, 0.7182, 0.549], ["O", 0.6912, 0.2214, 0.5237], ["Ta", 0.3171, 0.3471, 0.5265], ["O", 0.8518, 0.9844, 0.3998], ["Ta", 0.5231, 0.9881, 0.4053], ["O", 0.9651, 0.5495, 0.5967], ["O", 0.9844, 0.3756, 0.5391], ["O", 0.4595, 0.6522, 0.6219], ["O", 0.9531, 0.7522, 0.5953], ["Ta", 0.7745, 0.9159, 0.7534], ["O", 0.8056, 0.2212, 0.6972], ["O", 0.3048, 0.1124, 0.8129], ["Ta", 0.5729, 0.7976, 0.6606], ["O", 0.0845, 0.1711, 0.3728], ["O", 0.5665, 0.8889, 0.3667], ["O", 0.6589, 0.7589, 0.7119], ["Ta", 0.8406, 0.308, 0.3626], ["O", 0.2676, 0.0953, 0.4082], ["O", 0.5439, 0.2602, 0.7896], ["Ta", 0.4553, 0.1172, 0.6463], ["O", 0.4521, 0.3174, 0.3719], ["O", 0.2935, 0.9032, 0.7718], ["O", 0.3614, 0.8532, 0.4235], ["O", 0.1964, 0.2339, 0.7083], ["O", 0.864, 0.3317, 0.4356], ["O", 0.8753, 0.1141, 0.4882], ["O", 0.0725, 0.3721, 0.6484], ["Ta", 0.3661, 0.36, 0.6768], ["Ta", 0.1655, 0.7495, 0.7465], ["Ta", 0.1304, 0.5666, 0.2979], ["O", 0.8813, 0.9993, 0.6865], ["O", 0.096, 0.9545, 0.6538], ["O", 0.9916, 0.4965, 0.713], ["Ta", 0.1777, 0.7412, 0.4177], ["O", 0.7555, 0.4615, 0.7663], ["O", 0.1165, 0.2122, 0.8305], ["O", 0.3496, 0.3659, 0.6046], ["O", 0.1517, 0.3018, 0.5347], ["O", 0.2113, 0.6258, 0.3736], ["Ta", 0.0559, 0.0666, 0.6804], ["Ta", 0.9607, 0.2404, 0.8199], ["O", 0.2847, 0.3201, 0.4492], ["O", 0.5375, 0.6673, 0.3414], ["O", 0.8503, 0.8221, 0.778], ["O", 0.718, 0.5157, 0.4034], ["Ta", 0.1357, 0.8506, 0.6081], ["O", 0.398, 0.0467, 0.4985], ["O", 0.5198, 0.2329, 0.588], ["O", 0.1677, 0.864, 0.4623], ["O", 0.1223, 0.6916, 0.2688], ["O", 0.3119, 0.4737, 0.7024], ["Ta", 0.2339, 0.0285, 0.4852], ["O", 0.6008, 0.0928, 0.6278], ["H", 0.9817, 0.0024, 0.2496], ["H", 0.0174, 0.3419, 0.2622], ["H", 0.1799, 0.1247, 0.2907], ["H", 0.2116, 0.8585, 0.2612], ["H", 0.8827, 0.5933, 0.8717], ["H", 0.1049, 0.3627, 0.8999], ["H", 0.8407, 0.4089, 0.8586], ["H", 0.9612, 0.456, 0.8903]]}, "definitions": "The barrier for holes is the channel's valence edge less the insulator's, and that for electrons is the insulator's conduction edge less the channel's. By our own rule, the glass's valence edge passes over one filled level for every 20 anions, which in oxides usually puts it 0.2 to 0.7 eV under the highest, and with nitrogen can put it further. Its conduction edge passes over up to as many empty levels that are spread over fewer than ten atoms.", "run_times": ["r²SCAN and HSE06 on the channel in our DFT code, 2 runs (3 to 12 atoms): 17 to 235 s each on 16 vCPUs (AMD EPYC, Intel Xeon).", "melt, quench and vibrations of the glass with PET-MAD, 6 runs (98 atoms): 900 to 1,981 s each on 4 vCPUs (AMD EPYC, Intel Xeon).", "r²SCAN relaxation of the glass in our DFT code, 6 runs (98 atoms): 135 to 507 s each on 16 vCPUs (AMD EPYC, Intel Xeon).", "levels of the glass in our DFT code, once with HSE06 and twice with dielectric-dependent PBE0, 6 runs (98 atoms): 205 to 414 s each on 16 vCPUs (AMD EPYC).", "melt and quench of the film with PET-MAD, 16 runs (145 atoms): 1,955 to 2,826 s each on 4 vCPUs (AMD EPYC).", "relaxation of the sheet on the film with PET-MAD and D3, 16 runs (181 atoms): 426 to 715 s each on 4 vCPUs (AMD EPYC).", "r²SCAN+rVV10 relaxation of the stack in our DFT code, 16 runs (181 atoms): 100 to 354 s each on 16 vCPUs (AMD EPYC, Intel Xeon)."]}